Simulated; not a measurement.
{"formula": "RbLi2RuCl8", "space_group": "P-1", "property": "effective masses", "method": {"name": "r²SCAN+rVV10 without spin–orbit coupling or phonons, as the bare bands' conductivity masses, averaged over each edge's carriers at 300 K", "program": "The DFT code and BoltzTraP2 26.3.1"}, "notes": ["A carrier's mass is the harmonic mean over directions.", "The distance to the next band is the least at one k-point, among the states within 0.1 eV of the edge.", "The moments are held in their order, which a real crystal may have lost at 300 K. Another order, even of nearly the same energy, can halve or double a heavy mass.", "Values are capped at 50 mₑ. A heavier mass is only rough, and the interpolation's noise can make it far too light.", "The remaining notes are on the crystal's structure and ground state.", "Without a U, the gap in r²SCAN+rVV10 of a compound with moments on an open d shell can be several times too narrow.", "r²SCAN+rVV10 can choose the wrong magnetic order, or give one to a crystal that really has none."], "caution": "Some of these results are doubtful; see the notes after them.", "values": {"electron_mass_mₑ": "over 50", "electron_masses_by_direction_mₑ": {"along [1−11]": 24, "at 6° from [1−1−1]": "over 50", "at 19° from [110]": "over 50"}, "electron_density_of_states_mass_mₑ": 13, "effective_density_of_conduction_states_at_300_K_per_cm3": 1.2e+21, "distance_to_the_next_conduction_band_of_its_spin_eV": 0.07, "hole_mass_mₑ": 2.0, "hole_masses_by_direction_mₑ": {"along b": 0.69, "at 14° from [101]": 14, "at 19° from [10−1]": "over 50"}, "hole_density_of_states_mass_mₑ": 4.9, "effective_density_of_valence_states_at_300_K_per_cm3": 2.7e+20, "distance_to_the_next_valence_band_of_its_spin_eV": 0.3}, "structure": {"cell": {"a": 5.934, "b": 6.735, "c": 8.016, "alpha": 105.07, "beta": 98.88, "gamma": 89.5}, "sites": [["Rb", "1a", 0, 0, 0], ["Li", "2i", 0.4744, 0.5119, 0.1809], ["Ru", "1g", 0, 0.5, 0.5], ["Cl", "2i", 0.0656, 0.5226, 0.2245], ["Cl", "2i", 0.2054, 0.7999, 0.6282], ["Cl", "2i", 0.322, 0.31, 0.5281], ["Cl", "2i", 0.511, 0.77, 0.0491]], "relaxed_in": "r²SCAN+rVV10", "starting_structure": "a calculated one from the Alexandria database"}, "ground_state": {"method": "r²SCAN+rVV10", "program": "dft", "energy_above_hull_meV_per_atom": 88, "magnetic_order": "antiferromagnetic"}, "notes_on_the_results": {"notes": ["Electrons: 24.3 mₑ along [1−11], 77 at 6° from [1−1−1] and 260 at 19° from [110], with a harmonic mean of 52. Their density-of-states mass, with all bands and valleys, is 13.2 mₑ. At the edge's own wavevector, the next band of its spin lies 0.16 eV higher. Among the states within 0.1 eV of the edge, that vertical distance falls to about 0.07 eV.", "Holes: 0.69 mₑ along b, 13.7 at 14° from [101] and 110 at 19° from [10−1], with a harmonic mean of 1.96. Their density-of-states mass, with all bands and valleys, is 4.88 mₑ. At the edge's own wavevector, the next band of its spin lies 0.49 eV lower. Among the states within 0.1 eV of the edge, that vertical distance falls to about 0.30 eV.", "The gap of these bands, 0.31 eV, is well under HSE06's, 0.89, so their edges may be other states than the real ones, or have other shapes.", "The magnetic cell is twice as large as the crystal's primitive cell. That folds the bands, so the next band can be the same one, brought from another wavevector.", "The remaining notes are on the crystal's structure and ground state.", "Started from a learned potential's guess instead, DFT relaxes the crystal into another form, with space group P-1 and 24.08 Å³ per atom, which is 10 meV per atom lower, and which the energy above the hull doesn't count.", "The ground state leaves out spin–orbit coupling, which is strong on Ru, and can change or remove the moments, and with them the order and any gap."], "on_the_method": {"known_error": "We have no test on magnets or on bands as narrow as its electrons', whose masses depend strongly on the functional, and whose real carriers often hop as small polarons."}}, "run_times": {"this_property": ["r²SCAN+rVV10 single point with band energies, 5 runs (24 atoms, 72 k-points, spin-polarised): from 44 s (bands at 263 k-points) to 3.6 min (bands at 320 k-points) on 16 vCPUs, summing to 8.4 min.", "BoltzTraP2, band interpolation and Boltzmann transport (24 atoms, 12 bands, 575 irreducible k-points): 6 s on 4 vCPUs (AMD EPYC).", "Together these used 2.2 vCPU-hours."]}}